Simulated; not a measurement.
{"formula": "Rb3Np3ZrSe8", "space_group": "R-3m", "property": "Mössbauer parameters", "of": {"nucleus": "237Np"}, "method": {"name": "r²SCAN+rVV10", "program": "dft", "known_error": "In our tests its isomer shifts missed 6 measured ones by 6 mm/s on average, of a range of 92."}, "notes": ["The parameters are for atoms at rest. They are calculated with harder PAW data than usual. Velocities are for the γ ray of 59.54 keV. The coupling is eQVzz, for the ground level's tabulated quadrupole moment Q of +3886 mb (Stone, IAEA, INDC(NDS)-0833, 2021).", "The isomer shift is against NpAl₂, from the density at the nucleus by a straight line that is fitted to the measured shifts of 6 sites. So few sites, of which only one is in a metal, make the known error itself unsure. The one of Np(VI) was missed by 16 mm/s when it was left out of the fit. We haven't compared this nucleus's calculated couplings with measured ones.", "Spin–orbit coupling is left out, which can move the gradients at and beside Np. In our tests it moved some heavy elements' by next to nothing, and Bi's in Bi₂Se₃ by over half.", "The gradients are those of the magnetic state, whose order, uneven filling of the orbitals or slight distortion can give a site a gradient or an asymmetry that the structure's symmetry forbids.", "The remaining notes are on the crystal's structure and ground state.", "A partly filled 5f shell has several states in r²SCAN, and a calculation can end in one that is up to 0.1 eV per atom above the lowest, with another gap and another ranking of the magnetic orders.", "The ground state's moments on neptunium are the spins alone, without the orbital moments that spin–orbit coupling brings. The real moments on neptunium, and their order, may be quite different, or they may vanish.", "r²SCAN puts the filled 5f levels of neptunium too high and the empty ones too low, so the real gap may be much wider than r²SCAN's.", "With spin–orbit coupling a gap in r²SCAN+rVV10 is usually too narrow, so it needn't be nearer the real one than the gap without.", "r²SCAN+rVV10 can choose the wrong magnetic order, or give one to a crystal that really has none."], "caution": "The crystal's structure or ground state is in some doubt; see the notes after the results.", "values": {"sites": {"Np": {"isomer_shift_mm_per_s": 23, "quadrupole_coupling_mm_per_s": null}}}, "structure": {"cell": {"a": 8.415, "c": 24.062}, "sites": [["Rb", "9d", 0.5, 0, 0.5], ["Np", "9e", 0.5, 0, 0], ["Zr", "3a", 0, 0, 0], ["Se", "6c", 0, 0, 0.2659], ["Se", "18h", 0.1559, 0.8441, 0.0636]], "relaxed_in": "r²SCAN+rVV10", "starting_structure": "a calculated one from the Alexandria database"}, "ground_state": {"method": "r²SCAN+rVV10", "program": "dft", "energy_above_hull_meV_per_atom": 4, "magnetic_order": "ferromagnetic", "kind_of_order_is_decided_in_this_method": false}, "notes_on_the_results": {"notes": ["At Np the calculation gives a quadrupole coupling eQVzz of +27.57 mm/s, from Vzz = +14.1 at 80° to its shortest bond (to Se) and η = 0.03, with Vzz in 10²¹ V/m².", "No quadrupole coupling is given as a value, since the f shell may be partly filled, and this calculation can't be relied on for which of its orbitals are filled.", "No hyperfine field is given, since at Np it usually comes mostly from the 5f electrons' orbital moment, which needs spin–orbit coupling.", "The remaining notes are on the crystal's structure and ground state.", "The magnetic order is undecided, since the lowest states are too close to rank with confidence.", "The gap depends on the order: in r²SCAN+rVV10 and on the same k-points, another state, with opposed spins and no net moment, has a gap that is 0.08 eV wider."]}, "run_times": {"this_property": ["r²SCAN+rVV10 single point with electric field gradients (15 atoms, 98 k-points, spin-polarised, 800 eV cutoff): 13 min on 32 vCPUs (Intel Xeon)."]}}